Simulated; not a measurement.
{"formula": "HgBeS2", "space_group": "Pna2_1", "property": "Seebeck coefficient against doping and temperature", "of": {"carriers": "electrons"}, "method": {"name": "Boltzmann equation at a constant relaxation time, on HSE06's bands with spin–orbit coupling, as our own script fitted them to its levels and r²SCAN's", "program": "The DFT code and BoltzTraP2 26.3.1", "known_error": "In our only tests with gaps over 1 eV in r²SCAN, on three oxides and TiCoSb, whose gaps reach 2.2 eV, it fell short of all 14 measured coefficients, typically by a third."}, "notes": ["BoltzTraP2 interpolated the bands from 120 k-points that symmetry leaves distinct, and misses further points near the edges by about 2 meV.", "Each mass is that of one parabolic band with as many electrons and the same conductivity or Seebeck coefficient.", "The values without an axis are for grains of all orientations side by side.", "While one sign of carrier conducts, the coefficient depends on how the relaxation time changes with energy, and not on its length. The second set of values has scattering in proportion to the density of states, which in doped crystals missed measurements by more, nearly always falling short, and sometimes had the wrong sign.", "The highest power factor is sought among the dopings of 10¹⁷ to 10²¹ per cm³ that give the coefficient the carriers' own sign, and leave the Fermi level within 0.5 eV of the gap.", "Doping only moves the Fermi level in the static crystal's bands, which is crude at 10²¹ per cm³. Phonon drag and polarons are left out, and whether the crystal can be so doped or so heated isn't calculated.", "The remaining notes are on the crystal's structure and ground state.", "The gap in r²SCAN is typically 20 to 30% too narrow, by our tests."], "caution": "Some of these results are doubtful; see the notes after them.", "values": {"net_doping_per_cm3": [1e+18, 1e+19, 1e+20, 1e+21], "seebeck_coefficient_microvolt_per_K": {"300 K": [-322, -143, -40, null], "600 K": [-414, -224, -79, null], "900 K": [-471, -277, -114, null]}, "seebeck_coefficient_with_scattering_by_density_of_states_microvolt_per_K": {"300 K": [-269, -101, -15, null], "600 K": [-357, -170, -35, null], "900 K": [-409, -216, -56, null]}, "seebeck_coefficient_by_axis_microvolt_per_K": {"a": {"300 K": [-320, -141, -37, null], "600 K": [-410, -219, -73, null], "900 K": [-464, -270, -104, null]}, "b": {"300 K": [-323, -144, -41, null], "600 K": [-416, -226, -81, null], "900 K": [-474, -281, -119, null]}, "c": {"300 K": [-322, -143, -41, null], "600 K": [-415, -224, -80, null], "900 K": [-472, -278, -114, null]}}, "conductivity_over_relaxation_time_1e18_per_ohm_m_s": {"300 K": [0.1, 1.0, 8.1, null], "600 K": [0.096, 0.94, 7.8, null], "900 K": [0.088, 0.87, 7.4, null]}, "conductivity_over_relaxation_time_by_axis_1e18_per_ohm_m_s": {"a": {"300 K": [0.078, 0.75, 5.6, null], "600 K": [0.07, 0.68, 5.4, null], "900 K": [0.063, 0.61, 5.0, null]}, "b": {"300 K": [0.11, 1.1, 9.2, null], "600 K": [0.11, 1.0, 8.9, null], "900 K": [0.099, 0.97, 8.5, null]}, "c": {"300 K": [0.12, 1.2, 9.6, null], "600 K": [0.11, 1.1, 9.2, null], "900 K": [0.1, 1.0, 8.7, null]}}, "fermi_level_above_the_conduction_band_bottom_eV": {"300 K": [-0.03, 0.05, 0.26, null], "600 K": [-0.12, 0.02, 0.25, null], "900 K": [-0.23, -0.04, 0.22, null]}, "conductivity_mass_in_electron_masses": {"300 K": [0.27, 0.28, 0.35, null], "600 K": [0.29, 0.3, 0.36, null], "900 K": [0.32, 0.33, 0.38, null]}, "seebeck_mass_in_electron_masses": {"300 K": [0.26, 0.26, 0.29, null], "600 K": [0.27, 0.27, 0.29, null], "900 K": [0.28, 0.28, 0.3, null]}, "highest_power_factor_over_relaxation_time_1e10_W_per_m_K2_s": {"300 K": 2.1, "600 K": 5.6, "900 K": 9.8}, "doping_at_that_power_factor_per_cm3": {"300 K": 1e+19, "600 K": 3e+19, "900 K": 7e+19}, "seebeck_coefficient_at_that_power_factor_microvolt_per_K": {"300 K": -133, "600 K": -138, "900 K": -139}, "gap_of_these_bands_eV": 2.57}, "structure": {"cell": {"a": 6.446, "b": 7.65, "c": 6.249}, "sites": [["Hg", "4a", 0.0867, 0.1249, 0], ["Be", "4a", 0.0701, 0.6254, 0.0065], ["S", "4a", 0.0507, 0.5936, 0.6683], ["S", "4a", 0.1122, 0.1553, 0.5956]], "relaxed_in": "r²SCAN", "starting_structure": "a calculated one from the Alexandria database"}, "ground_state": {"method": "r²SCAN", "program": "dft", "energy_above_hull_meV_per_atom": 44, "magnetic_order": "none"}, "notes_on_the_results": {"notes": ["The bands are r²SCAN's, corrected by a fit to HSE06's own levels at 38 k-points. Near the edges the fit misses a point that is left out of it by about 3 meV, on average.", "The bands have a gap of 2.57 eV, against a gap of 1.97 eV in r²SCAN with spin–orbit coupling.", "Within 0.3 eV of their bottom, the conduction bands have minima at Γ (one valley).", "A null Seebeck coefficient at one doping is where the Fermi level would lie over 0.5 eV beyond the gap, which wasn't calculated."]}, "run_times": {"this_property": ["r²SCAN+SOC single point with band energies, 4 runs (16 atoms, 36 k-points): from 19 s (bands at 8 k-points) to 52 s (bands at 82 k-points) on 16 vCPUs (AMD EPYC), summing to 2.1 min.", "Gaussian-process model of a hybrid's correction to the bands, 3 runs: 2 to 3 s each on 4 vCPUs (AMD EPYC), summing to 7 s.", "HSE06+SOC single point with band energies, 4 runs (16 atoms, 3×3×3 k-mesh, light settings): from 87 s (bands at 9 k-points) to 1.7 min (bands at 6 k-points) on 32 vCPUs (AMD EPYC), summing to 6.2 min.", "BoltzTraP2, band interpolation and Boltzmann transport (16 atoms, 22 bands, 120 irreducible k-points): 4 s on 4 vCPUs (AMD EPYC).", "BoltzTraP2, band interpolation and search for valleys (16 atoms, 22 bands, 120 irreducible k-points): 2 s on 4 vCPUs (AMD EPYC).", "Together these used 3.9 vCPU-hours."]}}